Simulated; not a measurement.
{"formula": "FrTl4Cl5", "space_group": "Immm", "property": "band gap", "method": {"name": "HSE06, without phonons or spin–orbit coupling, but for the values that name the coupling", "program": "dft", "known_error": "In our tests on ten halides of Tl or Pb, HSE06 without spin–orbit coupling missed the measured gap by 0.3 eV on average, either way."}, "notes": ["HSE06's band edges were sought on its k-mesh, at points where the ground state's bands lie at or near their edges, and where its own levels pointed to a narrower gap. So a place that symmetry doesn't fix is usually taken from those bands, and is only rough.", "The change that spin–orbit coupling makes to the gap is from HSE06 made self-consistent with it.", "In our tests on five halides of Tl or Pb, HSE06's gap with the coupling was 0.4 to 1.0 eV narrower than the measured one.", "Coordinates of k are in the reciprocal axes of the conventional cell.", "The remaining notes are on the crystal's structure and ground state.", "Nearly all the compounds of Fr from which the hull is built are copies of like elements' compounds, so a missing competing phase is likelier than usual."], "values": {"band_gap_eV": 3.57, "gap_type": "indirect", "valence_top_at": "zone-boundary point k = (0.5, 0.5, 0.5)", "conduction_bottom_at": "near k = (0, 0.42, 1)", "least_direct_gap_eV": 3.63, "least_direct_gap_at": "near k = (0, 0.46, 1)", "band_gap_with_spin_orbit_eV": 3.34, "least_direct_gap_with_spin_orbit_eV": 3.4}, "structure": {"cell": {"a": 4.566, "b": 6.54, "c": 23.036}, "sites": [["Fr", "2a", 0, 0, 0], ["Tl", "4i", 0, 0, 0.207], ["Tl", "4i", 0, 0, 0.3984], ["Cl", "2d", 0.5, 0, 0.5], ["Cl", "4j", 0.5, 0, 0.1146], ["Cl", "4j", 0.5, 0, 0.3061]], "relaxed_in": "r²SCAN+rVV10", "starting_structure": "a guess, made by putting other elements into another crystal's structure, with its cell estimated from like compounds, by learned potentials and a fit to DFT's volumes"}, "ground_state": {"method": "r²SCAN+rVV10", "program": "dft", "energy_above_hull_meV_per_atom": 52, "band_gap_eV": 3.03, "band_gap_with_spin_orbit_eV": 2.8, "magnetic_order": "none"}, "run_times": {"this_property": ["HSE06 single point with band energies, 2 runs (10 atoms, 15 k-points): 7 s (bands at 4 k-points) and 8 s (bands at 8 k-points) on 16 vCPUs.", "HSE06+SOC single point with band energies (10 atoms, 15 k-points, bands at 4 k-points): 6.2 min on 32 vCPUs (Intel Xeon).", "Together these used 3.4 vCPU-hours."]}}